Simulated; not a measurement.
{"formula": "WPt3Zn2", "space_group": "P4/mmm", "property": "electric field gradients and quadrupole couplings", "method": {"name": "r²SCAN", "program": "our DFT code", "known_error": "In our tests on 74 crystals, 83 quadrupole couplings of various elements lay typically 10% from the measured ones, and within 25% four times in five, though small ones can be far off."}, "notes": ["The gradients are for atoms at rest. Vzz is the tensor's principal value of largest size. A coupling is the size of eQVzz/h, for the isotope's tabulated quadrupole moment Q (Stone, IAEA, INDC(NDS)-0833, 2021). A site's number counts its element's sites in the structure's order. The gradients are calculated with harder PAW data than usual, which can change the gradients at elements other than Pt by about a tenth.", "Spin–orbit coupling is left out, which can move the gradients at and beside W and Pt. In our tests it moved some heavy elements' by next to nothing, and Bi's in Bi₂Se₃ by over half."], "caution": "Some of these results are doubtful; see the notes after them.", "structure": {"cell": {"a": 2.789, "c": 11.241}, "sites": [["W", "1a", 0, 0, 0], ["Pt", "1d", 0.5, 0.5, 0.5], ["Pt", "2h", 0.5, 0.5, 0.1717], ["Zn", "2g", 0, 0, 0.34]], "relaxed_in": "r²SCAN", "starting_structure": "a calculated one from the Alexandria database"}, "values": {"sites": {"W": {"Vzz_1e21_V_per_m2": 3.23, "asymmetry": 0.0}, "Zn": {"Vzz_1e21_V_per_m2": -2.29, "asymmetry": 0.0, "isotope": "67Zn", "quadrupole_coupling_size_MHz": 6.75, "highest_NQR_line_MHz": 2.03}}}, "ground_state": {"method": "r²SCAN", "program": "our DFT code", "energy_above_hull_meV_per_atom": 26, "magnetic_order": "none"}, "notes_on_the_results": {"notes": ["At Pt2, a coarser mesh of k-points changes the gradient by 19%.", "By Löwdin's projections, Pt1's d orbitals hold 9.30 electrons, and dxy + dx²−y² − (dxz + dyz)/2 − dz² is −0.09, with z along the axis of Vzz; Pt2's d orbitals hold 9.01 electrons, and dxy + dx²−y² − (dxz + dyz)/2 − dz² is −0.04, with z along the axis of Vzz. These counts move charge from anions to cations, so they compare only between sites with like neighbours, and to about 0.03 electron. A positive imbalance makes Vzz more positive, but uneven p orbitals, which aren't counted, often outweigh it.", "The gradient at Pt1 and Pt2 is what is left of large parts that cancel. In our repeats of gradients over 0.3 × 10²¹ V/m² that passed our other checks, our DFT code's and VASP's sizes differed by over a quarter at 3 of 36 sites of Pd and 12 of 55 of Pt.", "At W and Zn, a coarser mesh of k-points may change the gradient by up to a quarter, or by 0.04 × 10²¹ V/m² where it is small."]}, "run_times": {"this_property": ["Our DFT code, r²SCAN single point with electric field gradients (6 atoms, 4,410 k-points, 800 eV cutoff): 34 s on 16 vCPUs (AMD EPYC).", "Our DFT code, r²SCAN single point with electric field gradients (6 atoms, 2,048 k-points, 800 eV cutoff): 50 s on 4 vCPUs (AMD EPYC).", "Our DFT code, r²SCAN single point (6 atoms, 972 k-points): 20 s on 4 vCPUs (AMD EPYC).", "Together these used 14 vCPU-minutes."]}}